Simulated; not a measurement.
{"formula": "Sr2CoTaO6", "space_group": "Fm-3m", "property": "effective masses", "method": {"name": "r²SCAN+U without spin–orbit coupling or phonons, as the bare bands' conductivity masses, averaged over each edge's carriers at 300 K", "program": "The DFT code and BoltzTraP2 26.3.1", "known_error": "We have no test on bands as narrow as its holes', whose masses depend strongly on the functional and the U, and whose real carriers often hop as small polarons."}, "notes": ["The distance to the next band is the least at one k-point, among the states within 0.1 eV of the edge.", "Spin–orbit coupling on its heavy atoms can change the masses markedly.", "The remaining notes are on the crystal's structure and ground state.", "In a compound of low-spin Fe, Co or Ni without moments, the gap in r²SCAN+U can be too wide as well as too narrow."], "caution": "Some of these results are doubtful; see the notes after them.", "values": {"electron_mass_mₑ": 0.7, "electron_density_of_states_mass_mₑ": 5.3, "effective_density_of_conduction_states_at_300_K_per_cm3": 3.1e+20, "conduction_bottom_at": "Γ", "distance_to_the_next_conduction_band_eV": 0.0, "hole_mass_mₑ": 4.1, "hole_density_of_states_mass_mₑ": 17, "effective_density_of_valence_states_at_300_K_per_cm3": 1.8e+21, "valence_top_at": "X", "distance_to_the_next_valence_band_eV": 0.0}, "structure": {"cell": {"a": 7.773}, "sites": [["Sr", "8c", 0.25, 0.25, 0.25], ["Co", "4a", 0, 0, 0], ["Ta", "4b", 0.5, 0.5, 0.5], ["O", "24e", 0.2464, 0, 0]], "relaxed_in": "r²SCAN+U (U = 2.3 eV on Co)", "starting_structure": "a calculated one from the Open Quantum Materials Database"}, "ground_state": {"method": "r²SCAN+U", "program": "dft", "energy_above_hull_meV_per_atom": 0, "magnetic_order": "none"}, "notes_on_the_results": {"notes": ["The conduction band comes within 0.02 eV of its bottom at X too.", "Two bands meet at the conduction bottom.", "Two bands meet at the valence top.", "HSE06 puts the valence top at Γ, so the holes' masses may differ from these."]}, "run_times": {"this_property": ["r²SCAN+U single point with band energies, 3 runs (10 atoms, 7×7×7 k-mesh): from 4 s (bands at 1 k-point) to 9 s (bands at 133 k-points) on 4 vCPUs (AMD EPYC), summing to 18 s.", "r²SCAN+U single point with band energies, 4 runs (10 atoms, 7×7×7 k-mesh): from 6 s (bands at 242 k-points) to 10 s (bands at 320 k-points) on 16 vCPUs, summing to 30 s.", "BoltzTraP2, band interpolation and Boltzmann transport (10 atoms, 7 bands, 604 irreducible k-points): 21 s on 4 vCPUs (AMD EPYC).", "Together these used 11 vCPU-minutes."]}}